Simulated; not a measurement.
{"formula": "Ca3Cu2O4F2", "space_group": "I4/mmm", "property": "electronic permittivity and Born charges", "method": {"name": "HSE06 perturbation theory, with the ions held, on the structure from r²SCAN, in its magnetic order and averaged over that order's domains", "program": "dft", "known_error": "In our tests of HSE06 on 15 magnetic insulators, beside four in which it gave no value or didn't finish, the electronic permittivity was typically 6% from the measured one, and no crystal's mean error was much over 10%, except in two compounds of Eu, whose values were 20 and 51% too high."}, "notes": ["The indices and the reflectance, at normal incidence, hold well below the gap and above the vibrations, and the polarisability is by Clausius and Mossotti's relation. A single permittivity is a mean over directions, and the single index and the reflectance follow from the mean electronic permittivity. The principal indices are listed lowest first, and the birefringence is their spread.", "Tensors have x along a and y in the plane of a and b, and a Born tensor is that of the atom at its site's listed position, with a row for each direction of the field. An element's sites are numbered in the structure's order.", "The remaining notes are on the crystal's structure and ground state.", "r²SCAN can choose the wrong magnetic order, or give one to a crystal that really has none."], "caution": "Some of these results are doubtful; see the notes after them.", "structure": {"cell": {"a": 3.808, "c": 18.622}, "sites": [["Ca", "2a", 0, 0, 0], ["Ca", "4e", 0, 0, 0.1671], ["Cu", "4e", 0, 0, 0.4179], ["O", "8g", 0, 0.5, 0.086], ["F", "4e", 0, 0, 0.2876]], "relaxed_in": "r²SCAN", "starting_structure": "a calculated one from the Open Quantum Materials Database"}, "values": {"electronic_permittivity": 3.78, "refractive_index": 1.94, "principal_refractive_indices": [1.738, 2.039, 2.039], "birefringence": 0.301, "reflectance_below_the_gap": 0.103, "electronic_polarisability_Å3_per_formula_unit": 15.5, "electronic_permittivity_tensor": [[4.16, 0, 0], [0, 4.16, 0], [0, 0, 3.02]], "born_charges_e": [{"site": "Ca1", "mean": 2.25, "tensor": [[2.32, 0, 0], [0, 2.32, 0], [0, 0, 2.12]]}, {"site": "Ca2", "mean": 2.45, "tensor": [[2.25, 0, 0], [0, 2.25, 0], [0, 0, 2.83]]}, {"site": "Cu", "mean": 1.85, "tensor": [[2.38, 0, 0], [0, 2.38, 0], [0, 0, 0.78]]}, {"site": "O", "mean": -2.02, "tensor": [[-2.84, 0, 0], [0, -1.86, 0], [0, 0, -1.35]]}, {"site": "F", "mean": -1.38, "tensor": [[-1.09, 0, 0], [0, -1.09, 0], [0, 0, -1.97]]}]}, "ground_state": {"method": "r²SCAN", "program": "dft", "energy_above_hull_meV_per_atom": 68, "magnetic_order": "antiferromagnetic"}, "notes_on_the_results": {"notes": ["Where the gap without exact exchange is narrow or closed, as it is here, HSE06's electronic permittivity can be far off.", "The structure's stability wasn't tested in HSE06. In r²SCAN a vibration at Γ is imaginary, at 95i cm⁻¹.", "The remaining notes are on the crystal's structure and ground state.", "Without a U, the gap in r²SCAN of a compound with moments on an open d shell can be several times too narrow."]}, "run_times": {"this_property": ["HSE06 single point (22 atoms, 32 k-points, spin-polarised): 22 s on 16 vCPUs (AMD EPYC).", "HSE06 DFPT permittivity and Born charges with their ground state (22 atoms, 32 k-points, further k-points of its own for the field's response, spin-polarised): 7.0 min on 32 vCPUs (Intel Xeon).", "Together these used 3.8 vCPU-hours."]}}